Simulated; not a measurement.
{"formula": "Mo3Se3Te", "space_group": "R-3", "property": "random alloy", "of": {"alloy": "Mo3(Se1-xTex)4", "x": 0.25}, "method": {"name": "r²SCAN on a special quasirandom cell of 84 atoms, at 0 K and without the entropy of mixing", "program": "The DFT code, and icet 4.0 for the arrangement", "known_error": "We have no test on such alloys, and in our tests on eight alloys of two metals, the mixing energy missed the measured or fitted one by 17 meV per atom on average, and by 48 in Cu–Au."}, "notes": ["Neither end member was found to have moments, and the cell was calculated without spin.", "The distances are means over each shared site's 3 or 4 nearest atoms.", "Te is spread evenly over 2 kinds of site, though real atoms may prefer one.", "The formation energy is relative to bcc Mo, trigonal Se and trigonal Te."], "structure": {"cell": {"a": 9.904, "c": 11.504}, "sites": [["Mo", "18f", 0.0148, 0.1618, 0.4011], [{"Se": 0.75, "Te": 0.25}, "6c", 0, 0, 0.2196], [{"Se": 0.75, "Te": 0.25}, "18f", 0.0112, 0.3745, 0.2513]], "relaxed_in": "r²SCAN", "starting_structure": "one between the relaxed Mo3Se4 and Mo3Te4, both begun in the structure of Mo3Se4, which is a measured one from the Crystallography Open Database"}, "values": {"mixing_energy_meV_per_atom": 9.5, "interaction_parameter_eV_per_shared_site": 0.088, "formation_energy_eV_per_atom": -0.519, "density_g_per_cm3": 6.65, "volume_Å3_per_atom": 23.26, "volume_above_vegards_law_percent": 0.3, "mean_nearest_neighbour_distances_Å": {"Mo–Se": 2.6, "Mo–Te": 2.77}}, "ground_state": {"method": "r²SCAN", "program": "dft", "energy_above_hull_meV_per_atom": 38}, "notes_on_the_results": {"notes": ["Among measured and predicted phases the hull is of MoSe2 (R3m), Mo3Te4 (R-3) and Mo, and lies 29 meV per atom below the end members in this structure, from which the mixing energy is taken.", "The mixing energy takes the end members on the cell's own k-points, and would be 9.5 meV per atom with them on their usual meshes. In our tests on small cells of metals, the k-points left errors of up to 4 meV per atom in the mixing energy.", "The structure is the supercell's average, in Mo3Se4's symmetry, and the atoms lie up to 0.24 Å from its sites. A learned potential took the relaxation's first steps, and DFT finished it."]}, "run_times": {"this_property": ["r²SCAN single point, 3 runs (14 atoms): from 12 s (108 k-points, light settings) to 14 s (32 k-points, spin-polarised) on 4 vCPUs (AMD EPYC), summing to 39 s.", "r²SCAN single point, 9 runs: from 7 s to 41 s (both of those: 14 atoms, 108 k-points, spin-polarised, light settings) on 16 vCPUs (AMD EPYC), summing to 2.2 min.", "r²SCAN relaxation, 2 runs (14 atoms, 128 k-points, spin-polarised, 6 steps): 22 to 25 s each on 16 vCPUs (AMD EPYC).", "r²SCAN single point with band energies (14 atoms, 160 k-points, bands at 136 k-points): 18 s on 16 vCPUs (AMD EPYC).", "The learned potential PET-MAD, first guess at the structure, which DFT may not use (14 atoms): 20 s on 4 vCPUs (Intel Xeon).", "r²SCAN single point, 5 runs (14 atoms): from 16 s (48 k-points) to 26 s (32 k-points, spin-polarised) on 4 vCPUs (Intel Xeon), summing to 1.7 min.", "r²SCAN single point, 6 runs: from 9 s (14 atoms, 108 k-points, spin-polarised, light settings) to 8.0 min (84 atoms, 48 k-points) on 16 vCPUs, summing to 9.7 min.", "r²SCAN relaxation, 4 runs: from 19 s (14 atoms, 54 k-points, spin-polarised, 7 steps) to 5.3 min (84 atoms, 2×2×2 k-mesh, 8 steps) on 16 vCPUs (Intel Xeon), summing to 6.6 min.", "r²SCAN single point with band energies (14 atoms, 128 k-points, bands at 112 k-points): 33 s on 16 vCPUs (Intel Xeon).", "r²SCAN single point with band energies (14 atoms, 6 k-points, bands at 4 k-points): 8 s on 4 vCPUs (Intel Xeon).", "The learned potential PET-MAD, relaxations of the shaken end members, with the choice of their supercell (84 atoms): 53 s on 4 vCPUs (AMD EPYC).", "HSE06 single point with band energies, 3 runs (14 atoms, bands at 4 k-points): from 86 s (6 k-points) to 1.9 min (54 k-points) on 16 vCPUs (Intel Xeon), summing to 4.8 min.", "icet and the learned potential PET-MAD, search for a special quasirandom structure, and its relaxation to start DFT from (84 atoms): 85 s on 4 vCPUs (Intel Xeon).", "r²SCAN+SOC single point with band energies (14 atoms, 6 k-points, bands at 4 k-points): 26 s on 4 vCPUs (Intel Xeon).", "Together these used 7.0 vCPU-hours.", "Its runs, timed or not, include those on its pure end members."]}}